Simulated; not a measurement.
{"formula": "C8H12Cl6N4O2Re", "space_group": "P2_1/c", "property": "relaxed structure and formation energy", "method": {"name": "r²SCAN+rVV10", "program": "dft", "known_error": "On molecular and organic crystals with hydrogen in our tests, none with a Hubbard U, it put 14 formation energies 0.1 eV per atom below their measured enthalpies, and made volumes 5% too small, on average. Its competing phases and elements may have used any of our builds. Put on one zero, their energies agreed within 0.13 meV per atom in nine of ten, but about one magnetic run in fifty ended in another state."}, "notes": ["The values with spin–orbit coupling rest on a further run, with no atom moved and the spins started along c. All the others leave it out.", "The hull is built from a list of measured and predicted phases of these elements, in the same method. Most of those were relaxed by a learned potential and then loosely by DFT, which in a few left the potential's cell as it was.", "In our tests the cohesive energies of 22 transition metals missed by 0.4 eV per atom on average, and a compound carries its elements' errors in proportion.", "The formation energy leaves out zero-point energy, which matters with so much hydrogen, and in our tests those of compounds rich in N–H bonds lay 0.06 to 0.19 eV per atom below their measured enthalpies.", "The cohesive energy is relative to free atoms, and not to free molecules.", "An organic compound can lie far above the hull and still keep, since its bonds change only over high barriers.", "The groups are judged by their atoms' distances, and leave out bonds to metals.", "A label such as C1 counts that element's sites, in the structure's order.", "The formation energy is relative to hcp Re, graphite, O₂ molecules, N₂ molecules, H₂ molecules and Cl₂ molecules.", "Our list of phases has no other structure of this formula, so none was compared.", "Without a U, the gap in r²SCAN+rVV10 of a compound with moments on an open d shell can be several times too narrow.", "The magnetic orders were compared without spin–orbit coupling, which is strong on Re, and can change which is lowest.", "r²SCAN+rVV10 can choose the wrong magnetic order, or give one to a crystal that really has none."], "caution": "Some of these results are doubtful; see the notes after them.", "values": {"formation_energy_eV_per_atom": -0.445, "energy_above_hull_meV_per_atom": 196, "cohesive_energy_eV_per_atom": 4.4, "band_gap_eV": 1.29, "gap_is_direct": false, "least_direct_gap_eV": 1.33, "density_g_per_cm3": 2.44, "volume_Å3_per_atom": 12.3, "magnetic_order": "ferromagnetic", "kind_of_order_is_decided_in_this_method": false, "net_moment_μB_per_formula_unit": 3.0, "formation_energy_with_spin_orbit_eV_per_atom": -0.443, "band_gap_with_spin_orbit_eV": 1.2, "covalent_groups_of_non_metals_per_formula_unit": {"C8H8N4": 1, "H2O": 2}, "dimensions_of_bonding": 0, "is_polar": false, "nearest_neighbours_Å": {"O–H": 0.97, "N–H": 1.07, "C–H": 1.08, "C–N": 1.31, "H–Cl": 2.26, "Re–Cl": 2.35}, "neighbours": {"Re": "6 Cl (2 at 2.35 and 4 at 2.37 Å) [ReCl₆ octahedron]", "C1": "1 H at 1.08 Å and 2 C at 1.38 and 1.39 Å (C–C–C 117°)", "C2 and C3": "1 H at 1.08 to 1.09 Å, 1 N at 1.34 Å and 1 C at 1.38 to 1.39 Å (N–C–C 119 to 123°)", "C4": "2 N at 1.31 and 1.34 Å and 1 C at 1.48 Å", "O": "2 H at 0.97 Å (105° apart)", "N1": "2 C at 1.31 and 1.34 Å (117° apart)", "N2": "1 H at 1.07 Å and 2 C at 1.34 Å (C–N–C 120°)", "H1, H2 and H3": "1 C at 1.08 to 1.09 Å", "H4 and H5": "1 O at 0.97 Å, facing 1 Cl at 2.26 to 2.46 Å (O–H···Cl 141 to 149°)", "H6": "1 N at 1.07 Å, facing 1 O at 1.57 Å (N–H···O 168°)", "Cl1 and Cl2": "1 Re at 2.35 to 2.37 Å", "Cl3": "1 H at 2.26 Å (bonded to another atom) and 1 Re at 2.37 Å"}, "lowest_mixture_of_other_formulas": [{"formula": "(NH4)2ReCl6", "space_group": "Fm-3m", "share_of_atoms": 0.386, "formation_energy_eV_per_atom": -0.813, "structure_is_from": "the Materials Project"}, {"formula": "NH4Cl", "space_group": "P-43m", "share_of_atoms": 0.273, "formation_energy_eV_per_atom": -0.706, "structure_is_from": "the Materials Project"}, {"formula": "C", "share_of_atoms": 0.22}, {"formula": "CO2", "space_group": "Pa-3", "share_of_atoms": 0.068, "formation_energy_eV_per_atom": -1.384, "structure_is_from": "the Materials Project"}, {"formula": "N2", "space_group": "P4_2/mnm", "share_of_atoms": 0.03, "formation_energy_eV_per_atom": -0.047, "structure_is_from": "the Materials Project"}, {"formula": "ReO2", "space_group": "Pbcn", "share_of_atoms": 0.023, "formation_energy_eV_per_atom": -1.69, "structure_is_from": "the Materials Project"}], "energy_above_that_mixture_meV_per_atom": 196}, "structure": {"cell": {"a": 7.89, "b": 12.021, "c": 9.75, "beta": 118.65}, "sites": [["Re", "2a", 0, 0, 0], ["C", "4e", 0.2174, 0.093, 0.6555], ["C", "4e", 0.2366, 0.5192, 0.1321], ["C", "4e", 0.3221, 0.167, 0.6172], ["C", "4e", 0.44, 0.0184, 0.5349], ["O", "4e", 0.4242, 0.7135, 0.54], ["N", "4e", 0.3452, 0.556, 0.0702], ["N", "4e", 0.4333, 0.1281, 0.5593], ["H", "4e", 0.1272, 0.122, 0.704], ["H", "4e", 0.1625, 0.5819, 0.1638], ["H", "4e", 0.3198, 0.2564, 0.6306], ["H", "4e", 0.3082, 0.73, 0.5466], ["H", "4e", 0.4152, 0.6347, 0.5158], ["H", "4e", 0.5079, 0.1869, 0.5256], ["Cl", "4e", 0.0655, 0.1145, 0.2157], ["Cl", "4e", 0.1126, 0.659, 0.6628], ["Cl", "4e", 0.3147, 0.0373, 0.0382]], "relaxed_in": "r²SCAN+rVV10", "before_relaxation": {"source": "a measured one from the Crystallography Open Database", "space_group": "P2_1/c", "cell": {"a": 7.941, "b": 12.199, "c": 9.804, "beta": 118.18}, "sites": [["Re", "2a", 0, 0, 0], ["C", "4e", 0.2168, 0.0952, 0.6524], ["C", "4e", 0.2389, 0.5148, 0.1343], ["C", "4e", 0.3161, 0.1673, 0.6083], ["C", "4e", 0.4397, 0.0194, 0.5343], ["O", "4e", 0.4225, 0.7139, 0.5384], ["N", "4e", 0.3475, 0.5543, 0.0735], ["N", "4e", 0.4278, 0.128, 0.5515], ["H", "4e", 0.1384, 0.1199, 0.6926], ["H", "4e", 0.1754, 0.5646, 0.1657], ["H", "4e", 0.3056, 0.2425, 0.6179], ["H", "4e", 0.32, 0.732, 0.534], ["H", "4e", 0.419, 0.649, 0.513], ["H", "4e", 0.488, 0.169, 0.524], ["Cl", "4e", 0.0583, 0.117, 0.2088], ["Cl", "4e", 0.1136, 0.6521, 0.6682], ["Cl", "4e", 0.312, 0.037, 0.0381]]}}, "measured": ["Measured at 100 K: a = 7.941 Å, b = 12.199 Å, c = 9.804 Å and β = 118.18° (Acta Crystallographica E, 2005; COD 2205494). The relaxed volume is 3.1% smaller. In the measured cell, the relaxed fractional coordinates put every atom but H within 0.10 Å of its measured place, and every H within 0.27 Å. A measured place of H is often rough, above all where it was found with X-rays, which hardly see H and put it too near the atom that it is bonded to."], "notes_on_the_results": {"notes": ["DFT reaches this structure both by itself and after a learned potential has taken the relaxation's first steps. No distortion of lower symmetry was looked for, except any that an order of spins or orbitals brings, so the crystal may be unstable against one.", "Another state ties with parallel spins, which are shown by convention.", "The strongest bonds, judged by their lengths, form separate C₈H₈N₄, ReCl₆ and H₂O groups, and the shortest contact between those is O–H at 1.57 Å. Between atoms other than H it is O–N at 2.62 Å.", "The magnetic order is undecided, since the lowest states are too close to rank with confidence. The spins lie 7.7 Å or more apart and hardly couple, so they would be paramagnetic at all but the lowest temperatures.", "The gap depends on the order: in r²SCAN+rVV10 and on the same k-points, another state, with opposed spins and no net moment, has a gap that is 0.06 eV wider.", "The band gap runs from the top of the valence bands at a point near k = (0.25, 0, 0.21) in the majority spin to the bottom of the conduction bands at the zone-boundary point k = (0, 0.5, 0.5) in the other. The least direct gap within one spin lies at Γ. Here k is in the reciprocal axes of the conventional cell."]}, "run_times": {"relaxation_and_ground_state": ["The learned potential PET-MAD, first guess at the structure, which DFT may not use (66 atoms): 31 s on 4 vCPUs (AMD EPYC).", "r²SCAN+rVV10 single point, 9 runs: from 18 s (66 atoms, 8 k-points, light settings) to 43 s (132 atoms, 4 k-points, spin-polarised, light settings) on 16 vCPUs, summing to 3.9 min.", "r²SCAN+rVV10 relaxation, 6 runs (spin-polarised): from 83 s (66 atoms, 60 k-points, 2 steps) to 4.3 min (132 atoms, 30 k-points, 2 steps) on 16 vCPUs (Intel Xeon), summing to 13 min.", "r²SCAN+rVV10 single point with band energies, 4 runs (66 atoms, spin-polarised): from 22 s (8 k-points, bands at 16 k-points) to 1.7 min (60 k-points, bands at 37 k-points) on 16 vCPUs, summing to 4.7 min.", "r²SCAN+rVV10+SOC single point with band energies (66 atoms, 8 k-points, bands at 16 k-points): 1.9 min on 16 vCPUs (Intel Xeon).", "Together these used 6.3 vCPU-hours."]}}